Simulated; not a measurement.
{"reaction": "[Hg(C₆H₅N₃)(H₂O)₅]²⁺ ⇌ [Hg(C₆H₅N₃)(OH)(H₂O)]⁺ + 3 H₂O + H⁺", "what": "Loss of a proton from Hg(II) with 1 × benzotriazole, at a net charge of +2", "ligand": {"name": "benzotriazole", "as_a_neutral_molecule": "C₆H₅N₃", "SMILES_without_its_movable_protons,_and_with_its_donors_numbered": "c12ccccc1[n-:1][n:2][n:3]2"}, "about": "An equilibrium in water at 25 °C and infinite dilution, of the sort that decides what wet etches, cleans and polishes dissolve and keep in solution. A complex here has one central atom, and is given in its lowest form found, with whatever number of bound waters that has. Ions and ligands are crossed to fill series, so many of these species would really precipitate, polymerise or react further, or form too slowly to be seen, and none of that is considered.", "series": ["Loss of a proton from M(II) with 1 × benzotriazole, at a net charge of +2", "Loss of a proton from Hg(II) with 1 × L, at a net charge of +2", "Loss of a proton from Hg(II) with n × benzotriazole, at a net charge of +2", "Loss of a proton from Hg(II) with 1 × benzotriazole, at a net charge of q"], "method": {"solvent": "There are two models of the water, both inside a continuum. The fuller one gives each solute 12 explicit outer waters, beyond any that are bound to its centre. The other has no outer waters. The continuum has no hydrogen bonds, and hydrates small or highly charged ions too weakly, so without outer waters a reaction that neutralises charge is often too favourable by many powers of ten.", "structures": "The learned potential OrbMol-v2, with a cheap continuum and corrections from DFT, searched the number of bound waters, the donors, the protons' places, the shape and the conformation. The lowest forms were then relaxed in B3LYP-D4 by PySCF, in C-PCM water with SMD's radii, with def2-SVP on H to F, def2-TZVP on heavier atoms (less the main groups' f functions), and diffuse functions on N, chalcogens and halogens. They were ranked by their free energy in ωB97M-V, the main method, less 8 kJ/mol for each bound water, which is our estimate of its gain from outer waters. The lowest was given outer waters, as were any close second and any likely form with one or two more bound waters, which may last only among outer ones. The lowest of those was then taken, by that method and the potential's vibrations, or by DFT's own where those were in doubt. It's used in every method. The model with no outer waters uses the form from which that cluster was begun, which needn't be its own lowest. Except under its clusters, a species is described below as it is with no outer waters.", "outer_waters": "The learned potential searched about 250 arrangements of the outer waters on that form, and B3LYP-D4 relaxed the whole of the likeliest cluster in which the solute keeps its protons and ligands. Its vibrations are from one-sided differences of DFT's forces, less the potential's estimate of their anharmonic error. A solute X has the chemical potential of X(H₂O)₁₂, less that of (H₂O)₁₂ at a twelfth of the liquid's concentration. One minimum so stands for the liquid's many arrangements. Bound waters may come off as it relaxes, which leaves more than 12 outer ones, and those further ones are subtracted at water's own chemical potential. The solute's conformation isn't searched again among the waters, so it may keep an inner hydrogen bond that they would really open. A free ligand, or an ion with only water's ligands, usually has the mean of two or three independent searches. Any CCSD(T) value with outer waters is ωB97M-V's, plus what CCSD(T) changes in the reaction without them, in which each proton is for this counted as H₃O⁺ less H₂O. There is none if a species has another form among the waters.", "free_energies": "All methods share the terms for nuclear motion: a rigid rotor with B3LYP-D4's unscaled harmonic vibrations, from differences of its forces, with Grimme's free-rotor entropy for modes under about 100 cm⁻¹. Small imaginary wavenumbers, which waters' nearly free turns often give, count as real. The terms include the spin's multiplicity and the symmetry number, which for a complex and its clusters is that of its donors on the nearest ideal polyhedron, halved if it's chiral and its ligand isn't. A linear complex has the whole molecule's, if that is larger. Other forms, conformers and orbital degeneracy aren't counted. Solutes are at 1 mol/L, and water is the pure liquid.", "energies": "Final energies are single points by PySCF, in the def2-TZVPD basis with density fitting, in SMD's continuum of water at 25 °C, with SMD18's radii for Br and I and at least 2 Å for each metal. Elements past Kr have def2's scalar-relativistic core potentials, and there is no other relativity, no spin–orbit coupling and no counterpoise correction. The second continuum is C-PCM, with 1.2 times the van der Waals radii (1.32 Å for H, and at least 2.4 Å for metals) and no surface tensions. The values in a vacuum are on the same structures. There most ions with two or more negative charges don't bind their last electrons, which only the basis holds in.", "water": "With outer waters, a water molecule's chemical potential is the step from (H₂O)₁₂ to (H₂O)₁₃, by the means of about 16 searches of each. Without them, it's that of one molecule in the continuum, at 55.34 mol/L.", "protons": "With outer waters, the proton's chemical potential is calculated, as the step from (H₂O)₁₂ to H⁺(H₂O)₁₂. Without them it isn't calculated: its hydration free energy is −1112.5 kJ/mol, which Tissandier and colleagues derived from measurements (as given by Kelly, Cramer and Truhlar, J. Phys. Chem. B 111, 408).", "properties": "Charges, spins and Wiberg's bond orders are of ωB97M-V's orbitals in SMD, in intrinsic atomic orbitals that are built on the free atoms' Hartree–Fock orbitals. The frontier levels are that calculation's too, where the lowest empty one is often a diffuse state, and the dipole is about the centre of mass.", "tests": "Of 464 species that were searched again with twice the starts, 13 came out over 14 kJ/mol lower with outer waters, which is 2.5 powers of ten in a constant, and 13 as much higher. The largest fall was 25 kJ/mol. Of 925 searches of outer waters on ions that had several, 1 ended over 25 kJ/mol above their middle one, or the lower of two. Such a stray is left out, but wouldn't be noticed in a complex with a ligand, which nearly always has only one. In 189 reactions with no outer waters, ωB97M-V/def2-QZVPPD was 2.9 kJ/mol from the main method on average (4.2% of their free energies' mean size). In 189 reactions with no outer waters, ωB97M-V by Psi4 was 0.9 kJ/mol from the main method on average (1.3% of their free energies' mean size).", "runs": "The runs below include those on rival forms, whose warnings needn't apply to the forms that are used."}, "results": [{"model": "with 12 outer waters", "equation": "[Hg(C₆H₅N₃)(H₂O)₅]²⁺ ⇌ [Hg(C₆H₅N₃)(OH)(H₂O)]⁺ + 3 H₂O + H⁺", "known_error": "Against 183 pKa values of complexes and oxoacids that were measured, or follow from measured constants, ωB97M-V's values with 12 outer waters were 1.6 powers of ten off on average (26% of their mean size), with a mean error of −0.3. The other methods' average misses were: PBE0-D3(BJ) 2.2, r²SCAN-D4 2.6, CCSD(T) 2.1 (on 81). Between like-charged cases that differ only in the ion or the ligand, the 1548 changes were off by 55% of their measured mean size, and 90% of the 1221 of a power of ten or more had the right sign. Within one oxidation state, the 563 changes were off by 80% of their measured mean size, and 85% of the 362 of a power of ten or more had the right sign. The check of ωB97M-V, whose marks were 2 powers of ten, 50% and 85%, was missed. For the 27 with this case's charges, the mean error was −0.4, with a standard deviation of 1.6. For the 3 with this ion, the mean error was +0.3. Too few have this ligand to give an error for those.", "scatter": "Independent searches of one solute's outer waters scatter by about 6 kJ/mol, which here is a standard deviation of about 1.4 in the value.", "pKa": {"ωB97M-V": 4.5, "PBE0-D3(BJ)": 1.2, "r²SCAN-D4": 0.8}, "agreement": "The 3 methods agree in sign, and span 3.7, or 82% of ωB97M-V's value. They share the structures and the model of the water, whose errors aren't in that spread."}, {"model": "with no outer waters", "equation": "[Hg(C₆H₅N₃)(H₂O)₅]²⁺ ⇌ [Hg(C₆H₅N₃)(OH)(H₂O)₂]⁺ + 2 H₂O + H⁺", "known_error": "Against 184 pKa values of complexes and oxoacids that were measured, or follow from measured constants, ωB97M-V's values with no outer waters were 3.7 powers of ten off on average (61% of their mean size), with a mean error of −1.6. The other methods' average misses were: PBE0-D3(BJ) 3.7, r²SCAN-D4 3.6, LC-ωPBE-D3(BJ) 3.8, CCSD(T) 4.3 (on 98). Between like-charged cases that differ only in the ion or the ligand, the 1583 changes were off by 91% of their measured mean size, and 87% of the 1256 of a power of ten or more had the right sign. Within one oxidation state, the 564 changes were off by 118% of their measured mean size, and 85% of the 363 of a power of ten or more had the right sign. The check of ωB97M-V, whose marks were 2 powers of ten, 50% and 85%, was missed. For the 27 with this case's charges, the mean error was −3.1, with a standard deviation of 2.6. For the 3 with this ion, the mean error was −1.8. Too few have this ligand to give an error for those.", "pKa": {"ωB97M-V": -3.4, "PBE0-D3(BJ)": -3.6, "r²SCAN-D4": -3.5, "LC-ωPBE-D3(BJ)": -3.0}, "agreement": "The 4 methods agree in sign, and span 0.6, or 18% of ωB97M-V's value. They share the structures and the model of the water, whose errors aren't in that spread.", "in_another_continuum": {"ωB97M-V in C-PCM": -4.7}}], "free_energy's_parts_kJ_per_mol": {"ωB97M-V energy in a vacuum": 755.5, "ωB97M-V SMD solvation": 446.3, "the protons' cited hydration": -1112.5, "B3LYP-D4 nuclear motion, with spin and symmetry": -108.9, "total with no outer waters": -19.6, "ωB97M-V change to the model with outer waters": 45.5, "total with 12 outer waters": 25.9}, "species": [{"species": "[Hg(C₆H₅N₃)(H₂O)₅]²⁺", "spin": "singlet", "coordination_number": 6, "shape": "distorted octahedral", "opposite_each_other": ["H₂O and H₂O", "H₂O and H₂O", "H₂O and ring N (like atom 1) of C₆H₅N₃"], "bonds_to_the_centre": [{"donor": "ring N (like atom 1) of C₆H₅N₃", "B3LYP-D4_lengths_Å": [2.19], "ωB97M-V_bond_orders": [0.29]}, {"donor": "H₂O", "B3LYP-D4_lengths_Å": [2.306, 2.499, 2.514, 2.541, 2.553], "ωB97M-V_bond_orders": [0.17, 0.08, 0.08, 0.07, 0.07]}], "ωB97M-V_charges_e": {"Hg": 1.49, "C₆H₅N₃": 0.2, "H₂O, on average": 0.06}, "the_ligands'_movable_protons_are_on": {"ring N (like atom 1)": 1}, "most_positive_proton": {"on": "O", "ωB97M-V_charge_e": 0.439, "B3LYP-D4_bond_length_Å": 0.973}, "ωB97M-V_levels_eV": {"highest filled": -9.453, "lowest empty": -0.058}, "ωB97M-V_dipole_D": 6.48, "ωB97M-V_SMD_solvation_energy_kJ_per_mol": -805.4, "B3LYP-D4_zero_point_energy_kJ_per_mol": 598.3, "symmetry_number": 4, "searched": {"relaxations by the learned potential": 220, "constitutions ranked by DFT": 25, "forms that DFT began to relax": 9}, "other_forms": [{"form": "[Hg(C₆H₅N₃)(H₂O)₄]²⁺", "spin": "singlet", "shape": "square pyramidal", "donors": {"ring N (like atom 1) of C₆H₅N₃": 1, "H₂O": 4}, "the_ligands'_movable_protons_are_on": {"ring N (like atom 1)": 1}, "free_energy_above_it_with_no_outer_waters_kJ_per_mol": {"ωB97M-V": -1.5, "PBE0-D3(BJ)": -4.4, "r²SCAN-D4": 0.6, "LC-ωPBE-D3(BJ)": -6.9}}, {"form": "[Hg(C₆H₅N₃)(H₂O)₃]²⁺", "spin": "singlet", "shape": "seesaw", "donors": {"ring N (like atom 1) of C₆H₅N₃": 1, "H₂O": 3}, "the_ligands'_movable_protons_are_on": {"ring N (like atom 1)": 1}, "free_energy_above_it_with_no_outer_waters_kJ_per_mol": {"ωB97M-V": -1.6, "PBE0-D3(BJ)": -6.8, "r²SCAN-D4": 3.1, "LC-ωPBE-D3(BJ)": -11.6}}], "B3LYP-D4_harmonic_wavenumbers_cm⁻¹": "14 28 30 35 43 55 59 63 80 92 96 101 105 113 120 124 126 164 185 197 203 217 225 286 304 381 388 393 397 435 443 450 453 457 474 534 550 578 639 649 655 701 777 794 800 891 916 996 1016 1037 1056 1134 1148 1189 1266 1307 1329 1354 1424 1432 1483 1544 1572 1572 1576 1577 1587 1649 1679 3198 3208 3225 3226 3563 3731 3749 3751 3752 3753 3806 3829 3829 3830 3831", "B3LYP-D4_atoms_Å": "Hg 0.000 0.000 0.000; C 2.344 3.426 -1.398; C 3.503 3.977 -1.968; C 4.500 3.072 -2.299; C 4.360 1.674 -2.078; C 3.216 1.131 -1.516; C 2.199 2.041 -1.176; N 0.957 1.872 -0.615; N 0.353 3.019 -0.486; N 1.165 3.952 -0.946; H 3.605 5.049 -2.136; H 5.425 3.442 -2.746; H 5.182 1.014 -2.362; H 3.098 0.060 -1.345; O -1.287 -1.883 0.337; O -0.372 0.283 2.470; O 1.902 -1.477 0.668; O -2.290 1.101 -0.246; O 0.201 -1.030 -2.315; H 0.866 4.929 -0.930; H -0.857 -2.665 -0.052; H -1.352 -2.073 1.288; H 0.486 0.237 2.924; H -0.685 1.189 2.630; H 1.747 -1.825 1.562; H 2.705 -0.937 0.747; H -2.817 0.909 0.547; H -2.134 2.059 -0.212; H 0.301 -0.297 -2.944; H 1.051 -1.499 -2.353", "forms_compared_with_outer_waters": {"about": "Each is from its own search, and as DFT left it. Their free energies are by ωB97M-V and the learned potential's vibrations, and are unsure by about 10 kJ/mol. ", "forms": [{"form": "[Hg(C₆H₅N₃)(H₂O)₅]²⁺", "spin": "singlet", "shape": "octahedral", "donors": {"ring N (like atom 1) of C₆H₅N₃": 1, "H₂O": 5}, "the_ligands'_movable_protons_are_on": {"ring N (like atom 1)": 1}, "free_energy_kJ_per_mol": 0}, {"form": "[Hg(C₆H₅N₃)(H₂O)₄]²⁺", "spin": "singlet", "shape": "square pyramidal", "donors": {"ring N (like atom 1) of C₆H₅N₃": 1, "H₂O": 4}, "the_ligands'_movable_protons_are_on": {"ring N (like atom 1)": 1}, "free_energy_kJ_per_mol": 1}]}, "its_clusters_with_outer_waters": [{"hydrogen_bonds_given_to_the_outer_waters": 10, "hydrogen_bonds_taken_from_them": 4, "ωB97M-V_charge_on_them_e": 0.49, "B3LYP-D4_bonds_to_the_centre_Å": {"ring N (like atom 1) of C₆H₅N₃": [2.189], "H₂O": [2.257, 2.523, 2.536, 2.57, 2.617]}, "ωB97M-V_chemical_potential_less_that_with_no_outer_waters_kJ_per_mol": -25.8}], "the_first_cluster's_B3LYP-D4_atoms_Å": "Hg 0.000 0.000 0.000; C 2.371 3.235 -1.764; C 3.545 3.727 -2.359; C 4.549 2.797 -2.577; C 4.402 1.427 -2.224; C 3.245 0.940 -1.638; C 2.222 1.878 -1.410; N 0.969 1.763 -0.863; N 0.370 2.921 -0.861; N 1.187 3.809 -1.393; H 3.652 4.778 -2.629; H 5.485 3.122 -3.037; H 5.229 0.742 -2.423; H 3.122 -0.107 -1.365; O -1.333 -1.588 0.892; O 0.342 1.033 2.291; O 1.936 -1.515 0.567; O -2.248 1.247 -0.494; O -0.112 -1.159 -2.292; H 0.881 4.809 -1.477; H -1.662 -2.146 0.125; H -0.768 -2.165 1.479; H 0.594 0.313 2.926; H -0.491 1.401 2.669; H 1.554 -2.105 1.256; H 2.640 -0.975 1.009; H -2.776 0.990 0.294; H -2.004 2.176 -0.359; H -0.018 -0.425 -2.946; H 0.737 -1.667 -2.303; O 0.419 -2.841 2.452; H 0.379 -3.736 2.818; H 0.565 -2.215 3.212; O -2.133 -2.721 -1.359; H -1.453 -2.214 -1.866; H -1.925 -3.656 -1.509; O 0.433 6.446 -1.618; H -0.452 6.587 -1.992; H 0.414 6.902 -0.761; O 0.136 0.993 -3.981; H -0.016 0.805 -4.921; H 1.045 1.331 -3.946; O -0.893 0.439 5.756; H -1.558 -0.089 6.222; H -1.383 0.890 5.028; O 0.907 -0.869 4.157; H 1.854 -0.762 4.420; H 0.333 -0.482 4.861; O -2.016 1.687 3.544; H -2.413 2.570 3.586; H -2.612 1.142 2.972; O -3.326 0.087 1.789; H -2.704 -0.651 1.589; H -4.201 -0.314 1.902; O 3.814 0.032 1.790; H 3.480 0.969 1.802; H 4.678 0.061 1.354; O 3.602 -0.563 4.483; H 4.076 -1.380 4.700; H 3.787 -0.402 3.527; O 2.162 -2.615 -1.919; H 2.959 -2.293 -2.366; H 2.218 -2.255 -1.000; O 2.651 2.457 2.053; H 2.639 3.037 1.278; H 1.744 2.064 2.108"}, {"species": "[Hg(C₆H₅N₃)(OH)(H₂O)₂]⁺", "spin": "singlet", "coordination_number": 4, "shape": "distorted seesaw", "opposite_each_other": ["OH and ring N (like atom 1) of C₆H₅N₃"], "bonds_to_the_centre": [{"donor": "ring N (like atom 1) of C₆H₅N₃", "B3LYP-D4_lengths_Å": [2.088], "ωB97M-V_bond_orders": [0.34]}, {"donor": "OH", "B3LYP-D4_lengths_Å": [2.006], "ωB97M-V_bond_orders": [0.48]}, {"donor": "H₂O", "B3LYP-D4_lengths_Å": [2.699, 2.773], "ωB97M-V_bond_orders": ["under 0.03", "under 0.03"]}], "ωB97M-V_charges_e": {"Hg": 1.37, "C₆H₅N₃": 0.26, "H₂O, on average": 0.01, "OH": -0.64}, "the_ligands'_movable_protons_are_on": {"ring N (like atom 1)": 1}, "most_positive_proton": {"on": "O", "ωB97M-V_charge_e": 0.421, "B3LYP-D4_bond_length_Å": 0.97}, "ωB97M-V_levels_eV": {"highest filled": -9.517, "lowest empty": -0.081}, "ωB97M-V_dipole_D": 11.75, "ωB97M-V_SMD_solvation_energy_kJ_per_mol": -297.4, "B3LYP-D4_zero_point_energy_kJ_per_mol": 439.9, "symmetry_number": 1, "searched": {"relaxations by the learned potential": 220, "constitutions ranked by DFT": 32, "forms that DFT began to relax": 9}, "other_forms": [{"form": "[Hg(C₆H₅N₃)(OH)]⁺", "spin": "singlet", "shape": "linear", "donors": {"ring N (like atom 1) of C₆H₅N₃": 1, "OH": 1}, "the_ligands'_movable_protons_are_on": {"ring N (like atom 1)": 1}, "free_energy_above_it_with_no_outer_waters_kJ_per_mol": {"ωB97M-V": -11.8, "PBE0-D3(BJ)": -16.2, "r²SCAN-D4": -8.8, "LC-ωPBE-D3(BJ)": -18.4}}, {"form": "[Hg(C₆H₅N₃)(OH)(H₂O)]⁺", "spin": "singlet", "shape": "T-shaped", "donors": {"ring N (like atom 1) of C₆H₅N₃": 1, "H₂O": 1, "OH": 1}, "the_ligands'_movable_protons_are_on": {"ring N (like atom 1)": 1}, "free_energy_above_it_with_no_outer_waters_kJ_per_mol": {"ωB97M-V": -3.8, "PBE0-D3(BJ)": -6.2, "r²SCAN-D4": -2.6, "LC-ωPBE-D3(BJ)": -6.8}}], "B3LYP-D4_harmonic_wavenumbers_cm⁻¹": "12i 28 38 45 66 69 82 102 121 130 148 154 199 228 228 262 285 300 312 443 445 466 546 556 578 654 670 707 776 792 802 887 916 919 994 1014 1038 1068 1132 1147 1201 1268 1316 1335 1363 1427 1434 1484 1546 1571 1578 1651 1678 3199 3208 3218 3228 3555 3728 3764 3774 3827 3842", "B3LYP-D4_atoms_Å": "Hg 0.000 0.000 0.000; C -1.354 2.742 -0.677; C -2.706 2.435 -0.449; C -3.609 3.461 -0.675; C -3.194 4.750 -1.112; C -1.863 5.060 -1.341; C -0.948 4.020 -1.112; N 0.412 3.914 -1.216; N 0.840 2.715 -0.890; N -0.202 2.001 -0.564; H -3.012 1.443 -0.113; H -4.674 3.281 -0.513; H -3.954 5.518 -1.273; H -1.538 6.045 -1.676; O 2.719 0.530 -0.110; O 0.071 -1.919 0.581; O 0.389 -0.546 -2.614; H 1.088 4.626 -1.501; H 3.069 -0.040 -0.811; H 2.618 1.402 -0.530; H -0.228 -1.955 1.504; H 0.989 0.141 -2.947; H 0.895 -1.369 -2.700", "forms_compared_with_outer_waters": {"about": "Each is from its own search, and as DFT left it. Their free energies are by ωB97M-V and the learned potential's vibrations, and are unsure by about 10 kJ/mol. ", "forms": [{"form": "[Hg(C₆H₅N₃)(OH)(H₂O)]⁺", "spin": "singlet", "shape": "T-shaped", "donors": {"ring N (like atom 1) of C₆H₅N₃": 1, "H₂O": 1, "OH": 1}, "the_ligands'_movable_protons_are_on": {"ring N (like atom 1)": 1}, "free_energy_kJ_per_mol": 0}, {"form": "[Hg(C₆H₅N₃)(OH)(H₂O)₂]⁺", "spin": "singlet", "shape": "seesaw", "donors": {"ring N (like atom 1) of C₆H₅N₃": 1, "H₂O": 2, "OH": 1}, "the_ligands'_movable_protons_are_on": {"ring N (like atom 1)": 1}, "free_energy_kJ_per_mol": 14}]}, "its_clusters_with_outer_waters": [{"its_form_in_this_cluster": {"form": "[Hg(C₆H₅N₃)(OH)(H₂O)]⁺", "spin": "singlet", "shape": "T-shaped", "donors": {"ring N (like atom 1) of C₆H₅N₃": 1, "H₂O": 1, "OH": 1}, "the_ligands'_movable_protons_are_on": {"ring N (like atom 1)": 1}}, "hydrogen_bonds_given_to_the_outer_waters": 4, "hydrogen_bonds_taken_from_them": 2, "ωB97M-V_charge_on_them_e": 0.13, "B3LYP-D4_bonds_to_the_centre_Å": {"ring N (like atom 1) of C₆H₅N₃": [2.086], "OH": [2.015], "H₂O": [2.745]}, "ωB97M-V_chemical_potential_less_that_with_no_outer_waters_kJ_per_mol": -5.4}], "the_first_cluster's_B3LYP-D4_atoms_Å": "Hg 0.000 0.000 0.000; C -1.624 2.582 -0.727; C -2.636 2.558 0.246; C -3.542 3.606 0.212; C -3.455 4.647 -0.754; C -2.462 4.674 -1.721; C -1.544 3.611 -1.687; N -0.453 3.285 -2.444; N 0.113 2.181 -2.021; N -0.569 1.742 -0.997; H -2.697 1.755 0.982; H -4.350 3.639 0.947; H -4.198 5.448 -0.729; H -2.392 5.467 -2.466; O 2.553 1.008 0.025; O 0.291 -1.760 0.939; O 1.280 -0.728 -2.447; H 0.003 3.787 -3.257; H 3.108 0.232 0.289; H 2.767 1.180 -0.917; H 0.556 -1.552 1.864; H 1.811 0.078 -2.595; H 1.915 -1.426 -2.164; O -0.156 1.460 2.505; H 0.493 2.149 2.221; H -0.991 1.922 2.670; O 1.049 4.350 -4.440; H 1.812 4.471 -3.829; H 1.248 3.484 -4.873; O 2.970 4.236 -2.459; H 2.475 4.558 -1.657; H 3.820 4.701 -2.452; O 1.005 -4.021 -0.231; H 1.294 -4.644 0.453; H 0.723 -3.197 0.262; O 3.952 -1.243 0.644; H 3.704 -1.809 -0.127; H 4.916 -1.159 0.599; O 2.965 -2.682 -1.477; H 3.506 -3.223 -2.071; H 2.305 -3.299 -1.058; O -1.078 1.074 -5.105; H -1.223 0.340 -4.455; H -1.410 0.731 -5.948; O 3.066 1.507 -2.736; H 3.058 2.493 -2.635; H 3.984 1.275 -2.945; O 1.596 1.765 -5.265; H 0.670 1.436 -5.176; H 2.043 1.541 -4.425; O 1.806 3.073 1.520; H 2.478 3.311 2.177; H 2.194 2.322 0.991; O -1.298 -0.930 -3.259; H -1.830 -0.641 -2.503; H -0.362 -0.900 -2.940; O 1.571 5.090 -0.308; H 0.631 5.227 -0.497; H 1.600 4.374 0.375; O 0.960 -0.835 3.499; H 0.440 -1.208 4.227; H 0.520 0.020 3.281"}], "run_times": ["a search by a learned potential (OrbMol-v2, with a cheap continuum), with single points and forces by B3LYP-D4 in C-PCM water in PySCF, 2 runs (29 to 30 atoms): 718 to 799 s each on 16 vCPUs (AMD EPYC, Intel Xeon).", "relaxation of the likeliest forms by B3LYP-D4 in C-PCM water, in PySCF, 2 runs (29 to 30 atoms): 1,028 to 1,072 s each on 16 vCPUs (AMD EPYC, Intel Xeon).", "a search by a learned potential (OrbMol-v2, with a cheap continuum), with single points by B3LYP-D4 in C-PCM water in PySCF (3 atoms): 18 s on 8 vCPUs (AMD EPYC).", "relaxation of the likeliest forms by B3LYP-D4 in C-PCM water, in PySCF (3 atoms): 17 s on 4 vCPUs (AMD EPYC).", "vibrations by B3LYP-D4 in C-PCM water, in PySCF (3 atoms): 5 s on 4 vCPUs (AMD EPYC).", "def2-TZVPD single points in PySCF, in four functionals in SMD water, and in ωB97M-V also in C-PCM and a vacuum, 7 runs (3 to 24 atoms): 11 to 1,054 s each on 4 vCPUs (AMD EPYC).", "def2-TZVPD single points in PySCF, in four functionals in SMD water, and in ωB97M-V also in C-PCM and a vacuum, 3 runs (27 to 30 atoms): 702 to 828 s each on 8 vCPUs (AMD EPYC).", "vibrations by B3LYP-D4 in C-PCM water, in PySCF, 7 runs (17 to 30 atoms): 311 to 1,384 s each on 16 vCPUs (AMD EPYC, Intel Xeon).", "relaxation of the likeliest forms by B3LYP-D4 in C-PCM water, in PySCF (27 atoms): 496 s on 8 vCPUs (Intel Xeon).", "a search of outer waters by a learned potential (OrbMol-v2, with a cheap continuum), 5 runs (53 to 66 atoms): 755 to 2,189 s each on 32 vCPUs (AMD EPYC, Intel Xeon).", "relaxation with outer waters by B3LYP-D4 in C-PCM water, in PySCF, 3 runs (62 to 66 atoms): 1,346 to 3,682 s each on 32 vCPUs (AMD EPYC).", "def2-TZVPD single points in PySCF, in three functionals in SMD water, 5 runs (53 to 66 atoms): 570 to 1,545 s each on 32 vCPUs (AMD EPYC, Intel Xeon).", "vibrations with outer waters by B3LYP-D4 in C-PCM water, in PySCF, 7 runs (62 to 66 atoms): 3,699 to 4,839 s each on 32 vCPUs (AMD EPYC, Intel Xeon).", "a search for forms with more bound waters by a learned potential (OrbMol-v2, with a cheap continuum), with single points by B3LYP-D4 in C-PCM water in PySCF (29 atoms): 231 s on 8 vCPUs (Intel Xeon).", "relaxation with outer waters by B3LYP-D4 in C-PCM water, in PySCF, 2 runs (53 to 59 atoms): 849 to 1,059 s each on 16 vCPUs (AMD EPYC, Intel Xeon)."]}